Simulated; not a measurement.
{"step": "Al(CH3CH(CH2)CH3)2(acac)* → Al(CH3CH(CH2)CH3)(acac)* + CH3CH(CH2)CH3*", "abbreviations": {"CH3CH(CH2)CH3": "isobutyl, C4H9", "acac": "acetylacetonate, C5H7O2"}, "face": "θ-CuAl₂(101)", "about": "Part of a network of reactions for the thermal atomic layer deposition of CuAl2 on itself. The slab was cut from the crystal at rev-vdW-DF2's lattice (a = 6.044, c = 4.870 Å), and is 6.3 Å thick, with its lowest 42% of atoms held and Al and Cu outermost. In rev-vdW-DF2 its surface energy is 20% above that of the lowest face that was tried, (001), at chemical potentials midway between those of the film's equilibria with its two neighbouring solids. In rev-vdW-DF2's tests of this slab with Cl, CO and an adatom, a finer k-mesh than the energies' moved an energy of adsorption by up to 0.03 eV (2.5%), a wider cell (where the site was the same) by 0.01 eV (1.1%), and more held layers by 0.11 eV (10.4%), where the percentages are of those energies' mean size. By rev-vdW-DF2's static energies this ending would take up more Al even at the film's Al-poor limit, so a lone fragment here binds to a face that would probably be partly covered. The film is taken to be this form of the crystal, though it may grow in another, or be amorphous.", "method": "Plane-wave PAW DFT in our DFT code. rev-vdW-DF2 made the structures and vibrations, from starts that learned potentials proposed, and r²SCAN+rVV10, optB88-vdW and RPBE are single points on those structures. optB88-vdW is close kin to rev-vdW-DF2, so their agreement shows little, and RPBE has no dispersion, so it binds large fragments too weakly. A star marks what is adsorbed. Each fragment is alone in its cell on a clean face, where a film that grows is crowded and rough. Energies are electronic, with no zero-point energy unless they say so. The slab is Al64Cu32, with its lowest 40 atoms held, in a cell of 1.88 nm² by 25 Å, with a dipole correction. Its k-mesh is 2×2 shifted for structures and 2×2 shifted for energies, which are extrapolated from a Gaussian smearing of 0.2 eV. Each energy had a search for lower electronic states. rev-vdW-DF2's also tested for a magnet, and the other methods have spin only where it found one. Wavenumbers are with the slab held still, so by the reduced mass the stretch of a bond to one of its atoms is too low, by up to about half where that atom is much the lighter. Reactants and products are each at their lowest found, and apart, from runs that aren't among those timed here. Free molecules and solids were relaxed in rev-vdW-DF2 too, in cells and meshes of their own, and each method has one cutoff for them and the slab. Atoms count as bonded within 1.22 times the sum of their covalent radii plus 0.1 Å, and hollows of different stacking aren't told apart.", "search": "The learned potential PET-MAD began 18 scans and 40 guesses with the bonds half made, and refined the lowest, which it also tried at 24 other places. Another learned potential climbed from 32 copies of the lowest tops. DFT tried 3 of the lowest paths, and a lower one may exist. Moves between sites and conformers are taken to be faster than the step. One calculator jumped between all these structures, which is the likely cause of any warning on its trajectory's energy.", "known_errors": ["Against 15 barriers of small molecules on Ru, Rh, Ir and NiAl, derived from measurements (three are those of functionals that match molecular beams, one of them RPBE), the mean absolute error was 0.41 eV (46% of the mean size) in rev-vdW-DF2, 0.50 (55%) in r²SCAN+rVV10, 0.35 (39%) in optB88-vdW and 0.16 (18%) in RPBE. On average rev-vdW-DF2 put the 7 from the gas 0.56 eV (77%) too low, the 5 splittings on the surface 0.29 eV (31%) too low and the 3 recombinations 0.28 eV (22%) too high. In rev-vdW-DF2, 29 differences between them of over 0.2 eV (0.87 on average) were 58% off, and 86% had the right sign. So rev-vdW-DF2 missed our pass mark (0.2 eV and 25%, with differences under 50% off and 85% right in sign). RPBE met it. Trends between faces are barely tested. No measured case had a halogen, a precursor or a large ligand, or was on Mo or a silicide.", "In all 26 whole reactions that were checked against tabulated enthalpies (of metal halides, carbonyls and RuO₄), all four methods put the way from the gaseous precursor to the film too far uphill, by a mean 1.6 to 1.9 eV a molecule (47% to 57% of the mean size). Their spread doesn't show this error, and how it's shared among the steps is unknown.", "A random 162 steps were searched again on PET-MAD alone, about three times as hard and from another seed. In rev-vdW-DF2 its top was over 0.1 eV lower (about 14% of a typical barrier) in 24, and that much higher in 11. Only 10 of the lower ones were converged saddles that lead to the products, and those were at most 0.5 eV lower.", "As a test of the program alone, VASP made r²SCAN+rVV10 single points on the same structures for 1099 steps of smaller fragments without spin. Its barriers differed from our DFT code's by a mean 0.004 eV (0.6% of their mean size), and by at most 0.03."], "outcome": "The top is a saddle that was converged on DFT's forces, with a negative curvature along its mode. DFT relaxations from its two sides gave the structures before and after it. Those could stop at 0.05 eV/Å, so either may be a shelf and no true minimum.", "top_above_the_reactants_eV": {"rev-vdW-DF2": 0.47, "r²SCAN+rVV10": 0.36, "optB88-vdW": 0.52, "RPBE": 0.6, "range": "0.24 eV, 49% of their mean size (0.16 eV without RPBE)"}, "top_above_the_free_molecule_eV": {"rev-vdW-DF2": -0.74, "r²SCAN+rVV10": -0.96, "optB88-vdW": -0.88, "RPBE": 1.51, "range": "2.47 eV, 242% of their mean size (0.22 eV without RPBE)", "signs": "differ, but only by RPBE's"}, "reaction_energy_eV": {"rev-vdW-DF2": -0.73, "r²SCAN+rVV10": -0.87, "optB88-vdW": -0.71, "RPBE": -0.83, "range": "0.16 eV, 20% of their mean size (0.16 eV without RPBE)", "signs": "agree"}, "rates": {"about": "By transition-state theory, at kT/h over the highest in free energy of the top and the two sides, with no tunnelling, diffusion or count of equivalent paths. Where two fragments meet, a constant is per site, and is to be multiplied by both coverages. The adsorbate's atoms vibrate harmonically on a rigid slab, with imaginary modes and those under 50 cm⁻¹ raised to that, which understates the entropy of what is loosely bound.", "°C": [200, 300, 400], "forward": {"rev-vdW-DF2_zero_point_change_to_the_top_eV": -0.04, "rev-vdW-DF2_prefactor_over_the_top_at_300_°C_per_s": "6.7e+12", "log10_rate_constant_per_s": {"rev-vdW-DF2": [8.2, 9.0, 9.6], "r²SCAN+rVV10": [9.4, 10.0, 10.4], "optB88-vdW": [7.6, 8.6, 9.2], "RPBE": [6.8, 7.9, 8.6], "range": [2.6, 2.1, 1.8], "range_without_RPBE": [1.8, 1.4, 1.2]}}, "backward": {"rev-vdW-DF2_zero_point_change_to_the_top_eV": -0.02, "rev-vdW-DF2_prefactor_over_the_top_at_300_°C_per_s": "1.3e+12", "log10_rate_constant_per_s": {"rev-vdW-DF2": [-0.4, 1.8, 3.3], "r²SCAN+rVV10": [-0.8, 1.5, 3.0], "optB88-vdW": [-0.8, 1.4, 3.0], "RPBE": [-2.9, -0.3, 1.5], "range": [2.5, 2.1, 1.8], "range_without_RPBE": [0.4, 0.4, 0.3]}}, "from_the_gas": {"about": "Of an ideal gas that is trapped at every collision, and then either leaves or takes this step, on 15 sites a nm².", "collisions_per_site_and_s_at_10_Pa": [5200.0, 4700.0, 4400.0], "log10_chance_per_collision": {"rev-vdW-DF2": [-0.2, -1.2, -2.1], "r²SCAN+rVV10": [0.0, -0.1, -0.6], "optB88-vdW": [0.0, -0.3, -1.1], "RPBE": [-23.9, -21.0, -19.0], "range": [23.9, 20.9, 18.4], "range_without_RPBE": [0.2, 1.1, 1.5]}}}, "in_rev-vdW-DF2": {"apart": {"Al(CH3CH(CH2)CH3)2(acac)*": "C to 1 Al and 1 Cu; O to 1 Al (×2)", "Al(CH3CH(CH2)CH3)(acac)*": "Al to 2 Al and 1 Cu; O to 1 Al (×2); C to 1 Al", "CH3CH(CH2)CH3*": "C to 1 Al"}, "along_the_path": {"before": {"eV_against_the_top_on_the_structures_mesh": -0.06, "parting_Al1–C15_Å": 2.27, "bonded": "C to 1 Al (×2); C to 1 Cu; O to 1 Al"}, "top": {"eV_against_the_top_on_the_structures_mesh": 0.0, "parting_Al1–C15_Å": 2.52, "bonded": "C to 1 Al (×2); C to 1 Cu; O to 1 Al"}, "after": {"eV_against_the_top_on_the_structures_mesh": -0.55, "parting_Al1–C15_Å": 3.49, "bonded": "Al to 1 Al and 1 Cu; C to 1 Al (×2); C to 1 Cu; O to 1 Al"}}, "at_the_top": {"bonds_to_the_slab_Å": {"C15–Al(s)": [2.06], "C32–Cu(s)": [2.06], "O33–Al(s)": [1.87], "C34–Al(s)": [2.21]}, "own_bonds_Å": {"Al1–C2": 1.96, "C2–C5": 1.54, "C5–C7": 1.53, "C5–C11": 1.53, "Al1–C15": 2.52, "C15–C18": 1.54, "C18–C20": 1.53, "C18–C24": 1.53, "C28–C32": 1.52, "Al1–O33": 1.81, "C32–O33": 1.51, "C32–C34": 1.51, "C34–C36": 1.4, "C36–C37": 1.49, "Al1–O41": 1.81, "C36–O41": 1.31}, "bader_charge_e": -1.43, "bader_charges_e": {"Al1": 2.31, "C2": -0.69, "C5": 0.09, "C7": 0.01, "C11": 0.03, "C15": -0.72, "C18": 0.09, "C20": 0.02, "C24": 0.02, "C28": 0.02, "C32": 0.16, "O33": -1.46, "C34": -0.41, "C36": 0.66, "C37": 0.01, "O41": -1.33}, "work_function_eV": {"clean": 4.58, "with_it": 3.91}, "d_band_centre_of_the_bonded_atoms_when_clean_eV": -3.3, "largest_move_of_a_slab_atom_Å": 0.31, "wavenumbers_cm-1": "28i 32 43 52 57 69 76 86 95 99 110 124 124 129 144 171 182 204 218 236 237 239 254 265 288 300 327 351 362 369 379 386 394 431 453 483 525 554 591 623 631 662 704 732 755 785 798 813 862 893 894 898 933 935 941 943 946 971 985 997 1005 1010 1054 1060 1096 1125 1144 1157 1163 1165 1183 1185 1293 1297 1302 1306 1339 1343 1344 1346 1347 1363 1370 1373 1382 1399 1413 1418 1422 1424 1428 1433 1436 1442 1446 1450 1451 1467 2798 2818 2871 2871 2877 2881 2887 2913 2917 2921 2922 2927 2950 2976 2981 2986 2986 2990 2995 2998 2998 3001 3001 3003 3050", "structure_Å": "Al1 0.00 0.00 2.51; C2 0.99 -0.95 3.91; H3 1.31 -0.21 4.67; H4 0.17 -1.52 4.39; C5 2.16 -1.90 3.59; H6 1.89 -2.51 2.70; C7 3.44 -1.13 3.26; H8 4.27 -1.81 3.03; H9 3.31 -0.48 2.38; H10 3.74 -0.49 4.11; C11 2.41 -2.87 4.75; H12 1.51 -3.47 4.97; H13 2.69 -2.33 5.66; H14 3.23 -3.57 4.50; C15 1.36 2.02 1.84; H16 1.90 1.05 1.76; H17 0.26 1.93 1.69; C18 1.72 2.76 3.13; H19 1.48 2.11 4.00; C20 0.90 4.04 3.29; H21 -0.18 3.83 3.25; H22 1.13 4.76 2.48; H23 1.12 4.53 4.25; C24 3.22 3.05 3.17; H25 3.81 2.13 3.06; H26 3.51 3.73 2.35; H27 3.51 3.52 4.12; C28 -2.76 -2.03 2.75; H29 -2.26 -2.98 2.51; H30 -2.35 -1.66 3.71; H31 -3.83 -2.24 2.91; C32 -2.59 -1.01 1.64; O33 -1.11 -0.85 1.37; C34 -3.15 0.33 2.02; H35 -4.25 0.35 2.10; C36 -2.50 1.25 2.85; C37 -3.16 2.51 3.29; H38 -4.25 2.46 3.22; H39 -2.86 2.75 4.32; H40 -2.82 3.34 2.64; O41 -1.24 1.12 3.20; Al(s) 1.61 2.83 -0.03; Cu(s) -3.35 -1.55 -0.21; Al(s) -0.75 -1.19 -0.44; Al(s) -3.24 1.13 -0.04"}}, "notes": ["Whatever has over nine atoms other than H is in a wider cell than the rest. Each energy is taken against its own cell's clean slab.", "In RPBE the reactant lies above the free molecule at this structure, so that method's rates here mean little.", "No barrier was sought between the gas and its adsorbed state."], "run_times": ["a search for a fragment's poses with the learned potential PET-MAD (137 atoms): 1,813 s on 16 vCPUs (AMD EPYC).", "a search for a step's saddles with the learned potential PET-MAD (137 atoms): 2,527 s on 16 vCPUs (Intel Xeon).", "rev-vdW-DF2 search for a saddle and its ends in our DFT code, with the learned potential PET-MAD choosing the steps, 2 runs (137 atoms): 681 to 994 s each on 16 vCPUs (AMD EPYC).", "rev-vdW-DF2 relaxation of a slab in our DFT code (96 atoms): 142 s on 16 vCPUs (Intel Xeon).", "rev-vdW-DF2 single point on a slab in our DFT code, with a search for lower electronic states, 3 runs (96 to 137 atoms): 40 to 624 s each on 16 vCPUs (Intel Xeon).", "r²SCAN+rVV10 single point on a slab in our DFT code, with a search for lower electronic states, 2 runs (96 to 137 atoms): 132 to 136 s each on 16 vCPUs (AMD EPYC, Intel Xeon).", "optB88-vdW single point on a slab in our DFT code, with a search for lower electronic states, 2 runs (96 to 137 atoms): 31 to 70 s each on 16 vCPUs (AMD EPYC).", "RPBE single point on a slab in our DFT code, with a search for lower electronic states, 2 runs (96 to 137 atoms): 27 to 50 s each on 16 vCPUs (AMD EPYC, Intel Xeon).", "searches for saddles and their ends with a learned potential, and not DFT (137 atoms): 19 s on one shared H100.", "rev-vdW-DF2 force constants of an adsorbate by finite differences in our DFT code, 7 runs (137 atoms): 943 to 2,182 s each on 16 vCPUs (AMD EPYC, Intel Xeon)."]}